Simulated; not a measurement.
{"stack_from_the_bottom_up": "Cu(111) | 1 atomic plane of Ru(0001) | Cu(111), strained to match atom for atom", "subject": "The electrical resistance and the adhesion of a thin crystalline layer between two conductors, as at the floor of a via in a chip's wiring.", "series": ["Films of Ru(0001) that are strained to match atom for atom, between two crystals of Cu(111) (what changes is the film's thickness)"], "method": {"structure": "Plane-wave PAW r²SCAN in our DFT code, at 0 K, with a smooth cutoff centred on 450 eV and no spin–orbit coupling. The slab has 44 atoms and 22 Å², with vacuum beyond it and a dipole correction. Its crystals share one plane lattice, at which each bulk was relaxed along the normal. Each lead's outer planes keep that bulk's spacing, and the upper ones move as one block. The rest was relaxed with 36 k-points in the plane and 0.2 eV of Gaussian smearing, without spin.", "search": "The learned potentials PET-MAD-XS and PET-MAD proposed forms, in 360 relaxations and short anneals. Those varied each crystal's translation and twin, and the number of each lead's atoms at its face (by whole formula units), which come from or go to its bulk. 2 of 2 independent searches ended within 0.01 J/m² of PET-MAD's lowest. r²SCAN relaxed 6 forms, and the lowest that kept both leads' crystals whole is given. The faces, their terminations and orientation, and the repeat were chosen, and not searched. The interfaces were kept sharp, so mixing and reaction weren't tried.", "resistance": "Landauer transmission at zero bias between two semi-infinite perfect crystals, from plane-wave PAW DFT in our DFT code, in r²SCAN, PBEsol and LDA, all on one structure. The junction's potential comes from a slab of 84 atoms, with about 15 Å or more of each crystal, k-points that span 38 Å or more, a Gaussian smearing of 0.1 eV and no search for lower electronic states. Each crystal's potential comes from a bulk run of its own. The plane waves fade out smoothly around 450 eV in r²SCAN, 360 eV in PBEsol and 450 eV in LDA. The conductance per area, G, is averaged over the electrons' energies at 300 K, with the atoms at rest, and is summed over 244 inequivalent k-points in r²SCAN, on a fixed mesh of 22×22. With G₁ and G₂ the perfect crystals' ballistic conductances, the specific resistance is 1/G − (1/G₁ + 1/G₂)/2, a formula that takes the arriving electrons' directions to be randomised. G is both spins' sum, as if they mixed freely in the crystals. 1 fΩ m² is 10⁻¹⁵ Ω m².", "adhesion": "The work of adhesion parts two materials. A bare lead is left with a perfect, pure face, for which any atoms come from or go to its bulk, and a film stays on its other side. The stack has the same layers from both ends, so only its upper side was parted. Each half keeps the stack's plane lattice, and was shaken and relaxed by r²SCAN, with no search for reconstructions. The energies are single points with 80 k-points and 0.15 eV of smearing, extrapolated to none, each with a search for lower electronic states, which tries other magnetic orders in r²SCAN only. PBEsol and RPBE use r²SCAN's structures, scaled evenly to their own mean volume of the two leads."}, "checks_and_errors": {"resistance": "This method missed its lab check. On sharp joins of 27 pairs of elemental metals, the main method differed from the resistances measured in cold, mostly sputtered multilayers by a factor of 1.8 on average, with 16 too high, and several off by over threefold. A magnet counted by a quarter of the sum of its two spins' resistances. Without the 4 pairs that mix most in those samples the mean factor was 1.6. Where two pairs' measurements differ by over 75%, it ordered them rightly 83% of the time. Through a layer of h-BN it was many orders of magnitude under the one measurement, whose transferred sheet may not have been in clean contact. We found no usable measurement for a conducting liner, a residue or a compound's join. As a second code, SIESTA with TBtrans repeated 88 of our smaller junctions in PBEsol, on the same structures and by the same formula. Of those, 53 had a liner or residue, and 81 were drawn at random. It gave no result on 2 more. It hadn't finished 2 more. Our DFT code's whole resistance differed from SIESTA's by a median 1.9%, and by at most 17%.", "adhesion": "Works of adhesion missed our lab check, on 12 similar pairs, nearly all with Cu. Clean cells at 0 K differed from the measurements, most of which were made hot, by 99% of their size on average (10 too high).", "our_tests_of_these_stacks": "In 12 stacks, longer leads with refined k-points moved the resistance by under 4%, but by 9% through graphene. In eight, denser k-points moved the work by under 1%. Relaxing 4 Å more of each lead moved the work by up to 3%, and the resistance by up to 4% in six joins and by 5, 9 and 21% through three crystalline films. In 11 such stacks drawn at random, a search of twice the effort from another seed found a form over 0.01 J/m² lower once, by 0.08 J/m². The match matters more: Mo(001) | TiN(001) | Mo(001) had about three times the resistance and twice the adhesion with Mo[100] along TiN[110], atom for atom, as with their cube axes aligned, at 8:9 cells.", "limits": "The film has no vacancies or grain boundaries, and its atoms are at rest, so it lacks a real film's own resistivity, and its resistance needn't rise with its thickness. A real liner is often amorphous, off its formula or oxidised. A small repeat has no widely spaced misfit dislocations, and fixes the crystals' orientation and strain."}, "layers_in_r²SCAN": {"lower Cu": {"crystal": "fcc", "surface_cells": 4, "principal_strains_in_the_plane_percent": [0.0, 0.0], "strain_along_the_normal_percent": 0.0}, "Ru": {"crystal": "hcp", "surface_cells": 4, "principal_strains_in_the_plane_percent": [-6.5, -6.5], "height_from_its_lowest_atom_to_its_highest_A": 0.0, "mean_and_largest_distance_of_an_atom_from_its_crystal's_site_A": [0.0, 0.0], "least_angle_between_its_closest_rows_and_those_of_the_crystal_below_deg": 0}, "upper Cu": {"crystal": "fcc", "surface_cells": 4, "principal_strains_in_the_plane_percent": [0.0, 0.0], "strain_along_the_normal_percent": 0.0, "least_angle_between_its_closest_rows_and_those_of_the_crystal_below_deg": 0, "orientation": "the lower lead's"}, "atoms_added_to_the_lower_and_the_upper_lead's_perfect_face": [0, 0]}, "resistance": {"by_method": {"r²SCAN": {"specific_resistance_fOhm_m2": 0.347, "conductance_per_fOhm_m2": 0.8058, "perfect_crystal's_ballistic_conductance_per_fOhm_m2": 1.12, "percent_of_channels_reflected": 27.9, "specific_resistance_by_spin_fOhm_m2": {"up": 0.548, "down": 0.855}, "change_in_the_resistance_on_every_other_k_point_percent": 0.2}, "PBEsol": {"specific_resistance_fOhm_m2": 0.346, "conductance_per_fOhm_m2": 0.8046, "perfect_crystal's_ballistic_conductance_per_fOhm_m2": 1.12, "percent_of_channels_reflected": 27.9, "specific_resistance_by_spin_fOhm_m2": {"up": 0.687, "down": 0.687}, "change_in_the_resistance_on_every_other_k_point_percent": 1.1}, "LDA": {"specific_resistance_fOhm_m2": 0.348, "conductance_per_fOhm_m2": 0.8046, "perfect_crystal's_ballistic_conductance_per_fOhm_m2": 1.12, "percent_of_channels_reflected": 28.0, "specific_resistance_by_spin_fOhm_m2": {"up": 0.693, "down": 0.693}, "change_in_the_resistance_on_every_other_k_point_percent": 0.4}}, "range_across_methods_as_percent_of_their_mean": 0.6, "what_it_adds_to_a_via_of_10_by_10_nm_in_r²SCAN_ohm": 3.47, "spin": "r²SCAN's resistance is with spin, and with moments of up to 0.4 μB at or near the film. Without spin the same structure has 0.365 fΩ m² (5% more). PBEsol and LDA lost those moments, which may be an artefact of r²SCAN, so the value without spin is the one to compare across methods.", "r²SCAN_without_spin": {"specific_resistance_fOhm_m2": 0.365, "conductance_per_fOhm_m2": 0.7943, "perfect_crystal's_ballistic_conductance_per_fOhm_m2": 1.12, "percent_of_channels_reflected": 29.0, "change_in_the_resistance_on_every_other_k_point_percent": 1.6}}, "adhesion": {"Ru | upper Cu": {"work_of_adhesion_J_m2": {"r²SCAN": 3.68, "PBEsol": 3.93, "RPBE": 2.93}, "work_functions_of_the_parted_faces_in_r²SCAN_eV": {"lower half": 5.57, "upper half": 4.85}}}, "other_low_forms": [{"upper_lead's_orientation": "turned by 180° about the normal from the given form's", "r²SCAN_energy_over_the_given_form_J_m2": 0.022, "r²SCAN_specific_resistance_fOhm_m2": 0.386}], "with_copper_for_comparison": {"Cu(111) | 1 atomic plane of Ru(0001) | Cu(111)": {"specific_resistance_fOhm_m2": {"r²SCAN": 0.436, "PBEsol": 0.447, "LDA": 0.445}, "work_of_adhesion_J_m2": {"r²SCAN": 3.62, "PBEsol": 3.88, "RPBE": 2.86}, "notes": ["r²SCAN's resistance is with spin, and with moments of up to 0.2 μB at or near the film. Without spin the same structure has 0.455 fΩ m² (4% more). PBEsol and LDA lost those moments, which may be an artefact of r²SCAN, so the value without spin is the one to compare across methods."]}}, "bonds_and_charges_in_r²SCAN": {"lower Cu | Ru": {"spacing_of_the_two_first_layers_A": 2.21, "their_ranges_of_heights_A": [0.0, 0.0], "pairs_of_the_two_materials": {"Cu-Ru": {"shortest_A": 2.64, "within_3.32_A": {"per_nm2": 54.2, "mean_A": 2.65}}}, "atoms_at_the_interface": {"lower Cu": {"Cu": {"atoms": 4, "mean_bader_charge_e": 0.04, "mean_hirshfeld_moment_muB": 0.01}}, "Ru": {"Ru": {"atoms": 4, "mean_bader_charge_e": -0.09, "mean_hirshfeld_moment_muB": 0.4}}}}, "Ru | upper Cu": {"spacing_of_the_two_first_layers_A": 2.21, "their_ranges_of_heights_A": [0.0, 0.0], "pairs_of_the_two_materials": {"Ru-Cu": {"shortest_A": 2.64, "within_3.32_A": {"per_nm2": 54.2, "mean_A": 2.65}}}, "atoms_at_the_interface": {"Ru": {"Ru": {"atoms": 4, "mean_bader_charge_e": -0.09, "mean_hirshfeld_moment_muB": 0.4}}, "upper Cu": {"Cu": {"atoms": 4, "mean_bader_charge_e": 0.04, "mean_hirshfeld_moment_muB": 0.01}}}}, "the leads' deeper relaxed planes": {"lower Cu": {"Cu": {"atoms": 8, "mean_bader_charge_e": 0.0, "mean_hirshfeld_moment_muB": 0.0}}, "upper Cu": {"Cu": {"atoms": 8, "mean_bader_charge_e": 0.0, "mean_hirshfeld_moment_muB": 0.0}}}, "net_bader_charge_e_per_nm2": {"lower Cu": 0.8, "Ru": -1.6, "upper Cu": 0.8}}, "notes": ["In PBEsol and LDA: some or all of the moments that the run started with faded.", "The largest moment between the leads is 0.4 μB in r²SCAN, 0.0 μB in PBEsol and 0.0 μB in LDA.", "r²SCAN found moments of up to 0.4 μB in the stack and 0.6 μB in the lower half, counting the slab's far faces. The other methods' single points lost them, so those moments may be an artefact of r²SCAN."], "structure": {"about": "The relaxed slab. Its first 8 atoms and its next 8 are perfect crystal, which the lower and the upper lead continue.", "cell_A": [[5.0567, 0.0, 0.0], [-2.5284, 4.3793, 0.0], [0.0, 0.0, 35.0]], "atoms_A": [["Cu", 0.0, 2.92, 8.564], ["Cu", 1.264, 0.73, 8.564], ["Cu", 2.528, 2.92, 8.564], ["Cu", 3.793, 0.73, 8.564], ["Cu", -1.264, 3.649, 6.5], ["Cu", 0.0, 1.46, 6.5], ["Cu", 1.264, 3.649, 6.5], ["Cu", 2.528, 1.46, 6.5], ["Cu", -1.266, 3.648, 25.345], ["Cu", -0.002, 1.458, 25.345], ["Cu", 1.262, 3.648, 25.345], ["Cu", 2.526, 1.458, 25.345], ["Cu", -0.002, 2.918, 27.409], ["Cu", 1.262, 0.728, 27.409], ["Cu", 2.526, 2.918, 27.409], ["Cu", 3.791, 0.728, 27.409], ["Cu", 3.794, 0.723, 14.747], ["Cu", 2.529, 2.913, 14.747], ["Cu", 1.265, 0.724, 14.748], ["Cu", 0.001, 2.913, 14.747], ["Cu", 2.529, 1.45, 12.685], ["Cu", 1.265, 3.639, 12.685], ["Cu", 0.0, 1.45, 12.685], ["Cu", -1.264, 3.64, 12.686], ["Cu", 1.264, 2.184, 10.621], ["Cu", 0.0, 4.374, 10.621], ["Cu", -1.264, 2.184, 10.621], ["Cu", -2.528, 4.374, 10.621], ["Ru", 1.266, 2.19, 16.956], ["Ru", -1.262, 2.19, 16.953], ["Ru", 0.002, 0.0, 16.954], ["Ru", 2.531, 0.0, 16.954], ["Cu", 2.529, 1.465, 19.161], ["Cu", 1.265, 3.655, 19.162], ["Cu", 0.001, 1.465, 19.162], ["Cu", -1.263, 3.655, 19.161], ["Cu", 3.792, 0.738, 21.224], ["Cu", 2.528, 2.928, 21.223], ["Cu", 1.264, 0.738, 21.223], ["Cu", 0.0, 2.928, 21.223], ["Cu", -0.001, 0.004, 23.288], ["Cu", -1.265, 2.193, 23.288], ["Cu", 2.527, 0.004, 23.288], ["Cu", 1.263, 2.193, 23.288]]}, "run_times": ["r²SCAN relaxation of a bulk crystal, in our DFT code, 2 runs (1 to 2 atoms): 5 to 7 s each on 8 vCPUs (AMD EPYC).", "r²SCAN relaxation of the bulk crystals on their common plane lattice, in our DFT code (2 atoms): 13 s on 8 vCPUs (AMD EPYC).", "search for the stack's forms with the learned potentials PET-MAD-XS and PET-MAD, 2 runs (44 atoms): 172 to 221 s each on 16 vCPUs (AMD EPYC).", "r²SCAN relaxation of the stack, in our DFT code, 6 runs (44 atoms): 142 to 270 s each on 8 vCPUs (AMD EPYC).", "r²SCAN single point, in our DFT code, 3 runs (44 atoms): 27 to 42 s each on one H200.", "r²SCAN relaxation of the stack, in our DFT code (44 atoms): 15 s on one H200.", "r²SCAN relaxation of one of the parted halves, in our DFT code, 2 runs (20 to 24 atoms): 37 to 61 s each on 8 vCPUs (AMD EPYC).", "r²SCAN single point, in our DFT code, 2 runs (20 to 24 atoms): 218 to 672 s each on 8 vCPUs (AMD EPYC).", "r²SCAN relaxation of one of the parted halves, in our DFT code (24 atoms): 119 s on 16 vCPUs (AMD EPYC).", "r²SCAN single point, in our DFT code (24 atoms): 476 s on 16 vCPUs (AMD EPYC).", "PBEsol relaxation of a bulk crystal, in our DFT code (1 atoms): 5 s on 8 vCPUs (AMD EPYC).", "PBEsol single point, in our DFT code (24 atoms): 86 s on 16 vCPUs (AMD EPYC).", "RPBE relaxation of a bulk crystal, in our DFT code (1 atoms): 5 s on 8 vCPUs (AMD EPYC).", "RPBE single point, in our DFT code (24 atoms): 97 s on 16 vCPUs (AMD EPYC).", "PBEsol single point, in our DFT code (20 atoms): 101 s on 8 vCPUs (AMD EPYC).", "RPBE single point, in our DFT code (20 atoms): 108 s on 8 vCPUs (AMD EPYC).", "PBEsol single point, in our DFT code (44 atoms): 17 s on one H200.", "RPBE single point, in our DFT code (44 atoms): 20 s on one H200.", "r²SCAN transmission in our DFT code, 2 runs (84 atoms): 79 to 80 s each on one H200.", "PBEsol transmission in our DFT code (84 atoms): 57 s on one H200.", "LDA transmission in our DFT code (84 atoms): 77 s on one H200.", "r²SCAN transmission in our DFT code (84 atoms): 41 s on one H100."]}